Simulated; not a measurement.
{"formula": "Si3N4", "space_group": "Fd-3m", "property": "point defect", "of": {"defect": "S on N's site"}, "method": {"name": "r²SCAN supercell at one k-point, searched from several starting structures in PBEsol, relaxed in VASP, given its energies by single points in our DFT code, corrected for its size, and set against HSE06's band edges", "program": "VASP 6.6.1 for the supercells' structures, with our DFT code for their energies, our DFT code for the band edges and the permittivity, and pydefect 0.10.1 for the correction", "known_error": "Twenty donors' levels were 0.15 eV from measured ones on average, but the seven deeper than 0.1 eV were 0.4 off and the worst 1.4; formation energies were 0.5 eV off for Schottky and Frenkel pairs, nearly all in halides, and a like calculation of neutral oxygen vacancies was 0.8 eV off. All those tests but the oxygen vacancies' had VASP's energies for the supercells, and not our DFT code's. The cells weren't relaxed again in our DFT code, which would usually change the energies only slightly."}, "notes": ["Charges from +1 to −1 were calculated, in a supercell of 84 atoms whose images lie 9.5 Å apart. There, at one mean-value k-point, away from Γ, VASP relaxed eleven defect structures with PBEsol, and then, with r²SCAN, the best at each charge that the defect held. A relaxation stops, often at its first step in the second functional, once it is predicted to gain under 4 meV more in the first or 8 meV in the second, and that gain is counted. One that runs out of steps may have up to 50 meV left. The size correction (after Kumagai and Oba) uses a static permittivity of 12.0.", "The remaining notes are on the crystal's structure and ground state.", "The gap in r²SCAN is typically 20 to 30% too narrow, by our tests."], "caution": "Some of these results are doubtful; see the notes after them.", "values": {"host_band_gap_eV": 4.75, "stable_charges": null, "transition_levels": [{"charges": "+1/0", "above_valence_band_eV": null, "below_conduction_band_eV": null}], "formation_energy_with_fermi_level_at_valence_band_top_eV": {"+1": 1.04, "0": null}, "formation_energy_with_fermi_level_in_mid_gap_eV": 3.41, "growth_for_these_energies": {"favours_the_defect": "most", "chemical_potentials_from_elements_at_0_K_eV": {"S": -1.14, "N": -1.96}, "in_equilibrium_with": ["elemental Si", "solid SiS₂ from the Materials Project"]}}, "structure": {"origin_choice": 2, "cell": {"a": 7.73}, "sites": [["Si", "8a", 0.125, 0.125, 0.125], ["Si", "16d", 0.5, 0.5, 0.5], ["N", "32e", 0.2574, 0.2574, 0.2574]], "relaxed_in": "r²SCAN", "starting_structure": "a calculated one from the Open Quantum Materials Database"}, "ground_state": {"method": "r²SCAN", "program": "our DFT code", "energy_above_hull_meV_per_atom": 161, "magnetic_order": "none"}, "notes_on_the_results": {"notes": ["Aligned by the mean electrostatic potential, HSE06's valence-band top lies 0.69 eV below r²SCAN's, and its conduction-band bottom 0.05 eV above r²SCAN's, whose gap is 4.02 eV with the supercell's settings. Unless it is said below, a deep level stays put while those edges move, so its depth changes by that edge's shift.", "The formation energies and levels are from single points in our DFT code with r²SCAN, at the same k-point, on the structures that VASP relaxed: the perfect cell's and the defect's at charges of +1, 0 and −1. The elements' energies are our DFT code's too, as the chemical potentials are. The structures, the spins, the orbitals that decide which states count and the trapped electron's binding are VASP's. So are r²SCAN's own gap and band edges above.", "The level (+1/0) isn't settled: at a charge of 0, the search for a trapped electron found only one that has at most a quarter of its orbital on any one atom, and whose depth this method can't give. Such a carrier can still be a small polaron that one atom shares with its neighbours. By r²SCAN or r²SCAN+rVV10, with the self-interaction taken out, most that we examined had over two thirds of their orbital on seven atoms. Whatever that state's energy, the charges +1 and −1 cross 4.08 eV above the valence-band top and 0.67 eV below the conduction-band bottom, so the donor level is at least that deep.", "At a charge of +1, it has 4 Si at 2.04 to 2.12 Å, where N had 4 Si at 1.77 to 1.88 Å. At a charge of −1, it has 4 Si at 2.13 to 2.32 Å, where N had 4 Si at 1.77 to 1.88 Å, and one Si atom has moved 0.8 Å away from the defect's site.", "These further numbers aren't settled. A state at a charge of 0 isn't counted, since a carrier might trap itself more deeply. If it is counted, then by r²SCAN's own states, at +1, 0 and −1, (+1/0) lies 0.79 eV below the conduction-band bottom, and (0/−1) lies 0.55 eV below the conduction-band bottom. At a charge of 0 the search for a trapped electron found one that is bound by 1.11 eV, but only 24% of it lies on its leading atom. The distortion that traps the electron costs 1.41 eV, so that its light would peak at 2.23 eV.", "Whether a charge more negative than 0 is stable isn't known, since that turns on an energy that this method can't give.", "These numbers aren't settled, and are only for information. The charges that came out stable are +1 and −1. With the Fermi level at the valence-band top, the formation energy came out at 5.75 eV or less at a charge of 0 and 9.21 eV at −1. A bound isn't a run's energy, but that of the next charge with a weakly bound carrier added. Counted from the valence-band top, the runs put the level (+1/−1) at 4.08 eV.", "N₂ is taken as no richer than at 1000 K and 1 bar, and all else is at 0 K. The supercell's shape and volume were held, and the strain around this S reaches its images, so the formation energies may be too high or too low.", "Only the nearest neighbours are listed, so longer bonds may be left out. HSE06 often makes so wide a gap too narrow, by a few tenths of an eV or, in the widest, by over 2 eV, so levels may lie further from one edge or both than is given, and one just inside the true gap may be missed. The edges' error also passes into the formation energies of charged states, and of those with a shallow or localised carrier.", "The remaining notes are on the crystal's structure and ground state.", "The crystal lies 161 meV per atom above another structure of this formula, a measured one (COD 2102550) in space group P6_3/m."]}, "run_times": {"this_property": ["Our DFT code, r²SCAN single point (14 atoms, 5×5×5 k-mesh): 6 s on 4 vCPUs (AMD EPYC).", "Our DFT code, HSE06 single point with band energies (14 atoms, 4×4×4 k-mesh, bands at 1 k-point): 15 s on 16 vCPUs (AMD EPYC).", "Our DFT code, r²SCAN single point with band energies (14 atoms, 6×6×6 k-mesh, bands at 4 k-points): 5 s on 4 vCPUs (AMD EPYC).", "Our DFT code, r²SCAN DFPT Γ-point phonons, permittivity and Born charges with their ground state (14 atoms, 5×5×5 k-mesh, further k-points of its own for the field's response): 12 s on 16 vCPUs (AMD EPYC).", "pydefect, finite-size charge corrections, 13 runs: 2 to 3 s each on 4 vCPUs (AMD EPYC), summing to 29 s.", "Our DFT code, r²SCAN single point, 4 runs (84 atoms, 1 k-point): from 14 s to 30 s (spin-polarised) on 4 vCPUs (Intel Xeon), summing to 90 s.", "Its runs, timed or not, include those on the perfect crystal, and any on an element, but not those behind its hull of competing phases."]}}